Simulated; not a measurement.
{"formula": "LiInCr4S8", "space_group": "F-43m", "property": "refractive index and optical absorption", "method": {"name": "r²SCAN by independent particles, moved to HSE06's gap, without excitons, local fields, phonons or spin–orbit coupling", "program": "dft", "known_error": "We have no test on magnets, and in our tests on 54 other crystals with direct gaps over 1.2 eV, it missed the refractive index measured below the gap by 3% on average."}, "notes": ["In a magnet one shift for all transitions is crude, and those within an ion's own shell, which colour many such crystals, are missing.", "Spin–orbit coupling, which is left out, may change the gap and this spectrum.", "HSE06 can open a false gap in a magnetic chalcogenide, pnictide or intermetallic compound of V, Cr, Fe, Co or Ni that is really a metal, or make a real gap far too wide: in one of our tests three times the measured one.", "The onsets share the error of HSE06's gap. In our tests on 44 magnetic insulators of 3d metals, HSE06 missed the measured gap, mostly an edge of absorption, by 0.7 eV on average, and was usually too wide.", "The remaining notes are on the crystal's structure and ground state.", "r²SCAN can choose the wrong magnetic order, or give one to a crystal that really has none."], "caution": "Some of these results are doubtful; see the notes after them.", "structure": {"cell": {"a": 10.188}, "sites": [["Li", "4a", 0, 0, 0], ["In", "4c", 0.25, 0.25, 0.25], ["Cr", "16e", 0.6295, 0.6295, 0.6295], ["S", "16e", 0.3892, 0.3892, 0.3892], ["S", "16e", 0.863, 0.863, 0.863]], "relaxed_in": "r²SCAN", "starting_structure": "a calculated one from the Materials Project"}, "values": {"refractive_index_at_long_wavelengths": 2.75, "electronic_permittivity": 7.59, "refractive_index_at_589_nm": 3.24, "abbe_number": null, "onset_of_direct_absorption_at_1_per_μm_eV": 2.04, "onset_above_band_gap_eV": 0.38, "onset_of_direct_absorption_at_10_per_μm_eV": 2.39, "direct_absorption_at_589_nm_per_μm": 2.0, "efficiency_of_an_ideal_solar_cell_0.5_μm_thick_by_direct_absorption_percent": 18.2}, "ground_state": {"method": "r²SCAN", "program": "dft", "energy_above_hull_meV_per_atom": 0, "magnetic_order": "ferromagnetic"}, "notes_on_the_results": {"notes": ["Every transition is moved up by 0.59 eV, which makes the least direct gap 1.84 eV, as in HSE06. The band gap in HSE06 is 1.66 eV, and without a phonon or the flip of a spin nothing is absorbed between the two.", "The transition across r²SCAN's least direct gap, at Γ, is weak: its Kane energy 2|p|²/m is 0.98 eV, as a mean over polarisations. That is summed over the 3 transitions within about 0.03 eV of the lowest. The first transition at that point whose mean Kane energy is 1 eV or more lies 1.19 eV higher.", "Up to 9 eV, the mean ε₂, smoothed by 0.1 eV, has peaks of 9.3 at 4.1 eV and 9.1 at 5.2 eV.", "Light of 589 nm lies above the direct gap, so the index there is the real part of a complex one, which we haven't tested and which can change fast with the wavelength. The index rises by 0.1958 from 656 to 486 nm, for an Abbe number of 11.4, which doesn't count, since the crystal absorbs at or near those wavelengths.", "Sunlight (AM1.5G) offers 23.6 mA/cm² above the band gap of 1.66 eV, of which a film 500 nm thick on a mirror, with no reflection at its front, absorbs 14.6 by direct transitions. With only the radiative loss of a perfect absorber with that gap, a film's efficiency would be 18.2%.", "The remaining notes are on the crystal's structure and ground state.", "The gap depends on the magnetic order: on the k-points of the final runs in r²SCAN, an order with opposed spins at +5.9 meV per Cr has a gap about 0.7 eV wider than the given order's.", "Without a U, the gap in r²SCAN of a compound with moments on an open d shell can be several times too narrow."]}, "run_times": {"this_property": ["HSE06 single point with band energies (14 atoms, 3×3×3 k-mesh, bands at 4 k-points, spin-polarised): 66 s on 16 vCPUs (Intel Xeon).", "r²SCAN single point with independent-particle optics (14 atoms, 6×6×6 k-mesh, 138 bands, k·p interpolation between the k-points, spin-polarised): 86 s on 4 vCPUs (AMD EPYC).", "r²SCAN single point with independent-particle optics (14 atoms, 6×6×6 k-mesh, 1 k-point for the optics, 40 empty bands, spin-polarised): 78 s on 4 vCPUs (Intel Xeon).", "Together these used 29 vCPU-minutes."]}}